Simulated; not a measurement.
{"formula": "NbSe2", "space_group": "P-6m2", "property": "a calculation that gave no result", "of": {"calculation": "magnetocrystalline anisotropy", "settings": {"functional": "r2SCAN", "self-consistent": false}}, "method": {"name": "magnetocrystalline anisotropy, for the crystal as relaxed in r²SCAN+rVV10", "program": "dft"}, "notes": ["The remaining notes are on the crystal's structure and ground state.", "A crystal with this formula and space group has been made, but this one began from another, predicted structure, and needn't have the same arrangement of atoms.", "r²SCAN+rVV10 can give a metal moments that are too large, or that the real one lacks, and can choose the wrong order."], "caution": "The crystal's structure or ground state is in some doubt; see the notes after the results.", "structure": {"cell": {"a": 3.481, "c": 25.334}, "sites": [["Nb", "1a", 0, 0, 0], ["Nb", "1d", "1/3", "2/3", 0.5], ["Nb", "2g", 0, 0, 0.2489], ["Se", "2h", "1/3", "2/3", 0.0656], ["Se", "2h", "1/3", "2/3", 0.3141], ["Se", "2i", "2/3", "1/3", 0.1839], ["Se", "2i", "2/3", "1/3", 0.4343]], "relaxed_in": "r²SCAN+rVV10", "starting_structure": "a calculated one from the Alexandria database"}, "ground_state": {"method": "r²SCAN+rVV10", "program": "dft", "energy_above_hull_meV_per_atom": 22, "magnetic_order": "ferrimagnetic", "kind_of_order_is_decided_in_this_method": false}, "notes_on_the_results": {"notes": ["The anisotropy is not settled, since the spins' response to spin–orbit coupling could not be solved.", "The remaining notes are on the crystal's structure and ground state.", "The crystal lies 22 meV per atom above another structure of this formula, a measured one (COD 1539310) in space group P6_3/mmc.", "The magnetic order is undecided, since the lowest states are too close to rank with confidence."]}, "run_times": {"this_calculation": ["r²SCAN single point with force-theorem magnetic anisotropy, stopped by an error, 2 runs (12 atoms, 242 k-points, spin-polarised): 3.4 to 5.0 min each on 16 vCPUs (Intel Xeon)."]}}